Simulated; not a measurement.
{"formula": "Sr3RhAg2", "space_group": "Pnma", "property": "electric field gradients and quadrupole couplings", "method": {"name": "r²SCAN", "program": "dft", "known_error": "In our tests on 74 crystals, 83 quadrupole couplings of various elements lay typically 10% from the measured ones, and within 25% four times in five, though small ones can be far off."}, "notes": ["The gradients are for atoms at rest. Vzz is the tensor's principal value of largest size. A coupling is the size of eQVzz/h, for the isotope's tabulated quadrupole moment Q (Stone, IAEA, INDC(NDS)-0833, 2021). A site's number counts its element's sites in the structure's order."], "caution": "Some of these results are doubtful; see the notes after them.", "values": {"sites": {"Sr1": {"Vzz_1e21_V_per_m2": -3.46, "asymmetry": 0.67, "Vzz_axis": "at 27° to its shortest bond (to Rh)", "isotope": "87Sr", "quadrupole_coupling_size_MHz": 25.5, "highest_NQR_line_MHz": 4.09}, "Sr2": {"Vzz_1e21_V_per_m2": 3.79, "asymmetry": 0.9, "Vzz_axis": "at 85° to its shortest bond (to Rh)", "isotope": "87Sr", "quadrupole_coupling_size_MHz": 27.9, "highest_NQR_line_MHz": 4.34}, "Sr3": {"Vzz_1e21_V_per_m2": 5.84, "asymmetry": 0.43, "Vzz_axis": "at 64° to its shortest bond (to Rh)", "isotope": "87Sr", "quadrupole_coupling_size_MHz": 43.1, "highest_NQR_line_MHz": 7.07}, "Rh": {"Vzz_1e21_V_per_m2": 4.96, "asymmetry": 0.36}, "Ag1": {"Vzz_1e21_V_per_m2": -9.29, "asymmetry": 0.15}, "Ag2": {"Vzz_1e21_V_per_m2": 9.08, "asymmetry": 0.7}}}, "structure": {"cell": {"a": 12.766, "b": 4.489, "c": 12.638}, "sites": [["Sr", "4c", 0.0503, 0.25, 0.13], ["Sr", "4c", 0.2305, 0.25, 0.7952], ["Sr", "4c", 0.3873, 0.25, 0.0492], ["Rh", "4c", 0.1245, 0.25, 0.3707], ["Ag", "4c", 0.3006, 0.25, 0.4932], ["Ag", "4c", 0.4859, 0.25, 0.811]], "relaxed_in": "r²SCAN", "starting_structure": "a calculated one from the Alexandria database"}, "ground_state": {"method": "r²SCAN", "program": "dft", "energy_above_hull_meV_per_atom": 16, "magnetic_order": "none"}, "notes_on_the_results": {"notes": ["At Rh, Ag1 and Ag2, a coarser mesh of k-points may change the gradient by up to a quarter, or by 0.04 × 10²¹ V/m² where it is small.", "Where the asymmetry is near 1, Vzz's sign and axis say little."]}, "run_times": {"this_property": ["r²SCAN single point with electric field gradients, 2 runs (24 atoms): 33 s (126 k-points) and 80 s (264 k-points) on 16 vCPUs (Intel Xeon)."]}}